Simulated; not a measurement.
{"formula": "GdNbO4", "space_group": "P2/c", "property": "orbital make-up of the electronic states", "method": {"name": "r²SCAN, with Löwdin's projections of the states", "program": "our DFT code", "known_error": "In our tests on 61 crystals, our DFT code and VASP agreed within 0.05 eV on a centre and 1 point on a share nine times in ten, but another choice of orbitals often changes a share by 10 to 60% of itself, and typically moves a centre by 0.1 eV, or by 0.3 for an early metal's d and 0.7 for a metal's p."}, "notes": ["Our DFT code projects the states on free atoms' orbitals, made orthogonal by Löwdin's method, and our own script averages over energy, so counts and shares are approximate.", "A shell's centre is the mean energy of the middle 80% of its filled states, over all its element's atoms, and its marks are the means around their 10% and 90% points. Its count includes its share of the bonds, so a formally empty shell has one too.", "What a shell has below the lowest energy that is counted, as in the 2s bands of N, O and F, is left out, so its count can be short.", "r²SCAN puts Gd's filled 4f states about 3 eV too high, and its empty ones too low.", "Energies are from the valence-band top, and states are counted down to −12 eV. A shell may have gaps between its marks, so its centre is a mean and needn't be a level. Weight in a distant band can pull a mark far out, and the centre too.", "The shares of the highest filled and the lowest empty state are means over any states that are degenerate with them. Those within 0.3 eV can differ, since a flatter band nearby can outweigh that state.", "The rest of the states lies in shells that aren't named, such as most elements' outer s, or in no orbital, as between the atoms. Most metals' empty p shells aren't projected on, so their neighbours' counts and shares take in part of that weight.", "The d shell of Gd is wide enough to take in part of the neighbours' states, so its weight in the filled states can be too high.", "These states are calculated without spin–orbit coupling, which would split Gd 4f.", "The remaining notes are on the crystal's structure and ground state.", "In a wide-gap oxide of Ti, V, Nb, Ta, Mo or W, the gap in r²SCAN is typically 0 to 15% below the measured edge of absorption, by our tests.", "r²SCAN can choose the wrong magnetic order, or give one to a crystal that really has none."], "values": {"filled_shells": {"Gd 5d": {"electrons_per_atom": 1.1, "centre_eV": -2.84, "lower_mark_eV": -4.4, "upper_mark_eV": -1.0}, "Gd 4f": {"electrons_per_atom": 7.1, "centre_eV": -2.08, "lower_mark_eV": -2.6, "upper_mark_eV": -1.4}, "Nb 4d": {"electrons_per_atom": 2.5, "centre_eV": -3.49, "lower_mark_eV": -4.5, "upper_mark_eV": -1.6}, "O 2p": {"electrons_per_atom": 4.8, "centre_eV": -2.15, "lower_mark_eV": -4.1, "upper_mark_eV": -0.5}}, "shares_within_0.3_eV_of_the_valence_band_top_percent": {"O 2p": 93, "Gd 4f": 3, "Gd 5d": 1, "Nb 4d": 1, "the rest": 2}, "shares_within_0.3_eV_of_the_conduction_band_bottom_percent": {"Nb 4d": 71, "O 2p": 14, "Gd 5d": 7, "Gd 4f": 5, "the rest": 3}, "shares_of_the_highest_filled_state_percent": {"O 2p": 96, "Gd 4f": 2, "Gd 5d": 1, "the rest": 2}, "shares_of_the_lowest_empty_state_percent": {"Nb 4d": 71, "Gd 5d": 12, "O 2p": 11, "Gd 4f": 2, "the rest": 3}}, "structure": {"cell": {"a": 5.154, "b": 5.495, "c": 5.363, "beta": 95.86}, "sites": [["Gd", "2e", 0, 0.2404, 0.25], ["Nb", "2f", 0.5, 0.6999, 0.25], ["O", "4g", 0.2555, 0.0836, 0.5995], ["O", "4g", 0.2668, 0.4397, 0.9811]], "relaxed_in": "r²SCAN", "starting_structure": "a calculated one from the Alexandria database"}, "ground_state": {"method": "r²SCAN", "program": "our DFT code", "energy_above_hull_meV_per_atom": 0, "magnetic_order": "antiferromagnetic"}, "run_times": {"this_property": ["Our DFT code, r²SCAN single point with density of states (12 atoms, 5×5×5 k-mesh, 1,210-point k-mesh for the density of states, spin-polarised): 85 s on 16 vCPUs (AMD EPYC)."]}}